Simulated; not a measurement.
{"formula": "CuGaS2", "space_group": "I-42d", "property": "electric field gradients and quadrupole couplings", "method": {"name": "r²SCAN", "program": "dft", "known_error": "In our tests on 74 crystals, 83 quadrupole couplings of various elements lay typically 10% from the measured ones, and within 25% four times in five, though small ones can be far off."}, "notes": ["The gradients are for atoms at rest. Vzz is the tensor's principal value of largest size. A coupling is the size of eQVzz/h, for the isotope's tabulated quadrupole moment Q (Stone, IAEA, INDC(NDS)-0833, 2021).", "The remaining notes are on the crystal's structure and ground state.", "r²SCAN puts Cu's and Ag's filled d levels too high, so such a compound's gap is typically 0.6 to 1.1 eV too narrow, and can close."], "caution": "Some of these results are doubtful; see the notes after them.", "values": {"sites": {"Cu": {"Vzz_1e21_V_per_m2": 0.84, "asymmetry": 0.0, "Vzz_axis": "along c", "isotope": "63Cu", "quadrupole_coupling_size_MHz": 4.44, "highest_NQR_line_MHz": 2.22}, "Ga": {"Vzz_1e21_V_per_m2": -0.43, "asymmetry": 0.0, "isotope": "69Ga", "quadrupole_coupling_size_MHz": 1.76, "highest_NQR_line_MHz": 0.882}, "S": {"Vzz_1e21_V_per_m2": -7.37, "asymmetry": 0.83, "isotope": "33S", "quadrupole_coupling_size_MHz": 12.4, "highest_NQR_line_MHz": 6.85}}}, "structure": {"cell": {"a": 5.319, "c": 10.513}, "sites": [["Cu", "4a", 0, 0, 0], ["Ga", "4b", 0, 0, 0.5], ["S", "8d", 0.2501, 0.25, 0.125]], "relaxed_in": "r²SCAN", "starting_structure": "a measured one from the Crystallography Open Database"}, "ground_state": {"method": "r²SCAN", "program": "dft", "energy_above_hull_meV_per_atom": 0, "magnetic_order": "none"}, "notes_on_the_results": {"notes": ["By Löwdin's projections, Cu's d orbitals hold 9.81 electrons, and dxy + dx²−y² − (dxz + dyz)/2 − dz² is 0.00, with z along the axis of Vzz. These counts move charge from anions to cations, so they compare only between sites with like neighbours, and to about 0.03 electron. A positive imbalance makes Vzz more positive, but uneven p orbitals, which aren't counted, often outweigh it.", "Where the asymmetry is near 1, Vzz's sign and axis say little."]}, "run_times": {"this_property": ["r²SCAN single point with electric field gradients (8 atoms, 245 k-points): 11 s on 4 vCPUs (Intel Xeon).", "r²SCAN single point (8 atoms, 245 k-points): 19 s on 4 vCPUs (Intel Xeon).", "Together these used 2.0 vCPU-minutes."]}}